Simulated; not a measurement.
{"formula": "SrSe2", "space_group": "I4/mcm", "property": "phonon spectrum", "method": {"name": "harmonic phonons by finite displacements in r²SCAN+rVV10", "program": "The DFT code for the forces and phonopy 4.13 for the interpolation, with our own scripts for the force constants and sums", "known_error": "In our tests of r²SCAN on insulators without moments, the highest optical frequency at Γ, without any longitudinal shift, was typically 1.3% from the measured one (91 crystals) and the entropy at 298 K 1.2% (62), with nine in ten within about 6 and 4%, but one soft polar mode was 30% too low."}, "notes": ["The force constants are from frozen waves at 10 distinct wavevectors, on a superlattice that is at least 15 Å across.", "The LO–TO splitting is from Born charges and ε∞ found by perturbation theory with r²SCAN.", "The sums over the modes are given whether or not the crystal survives to each temperature, and leave out anharmonicity and thermal expansion.", "An instability between the calculated wavevectors could be missed, as could a weak one to a uniform strain.", "The Debye temperature is that of a Debye spectrum with the same mean frequency, and can lie far from the usual one, which rests on the sound waves.", "The dispersion's lines are in the reciprocal axes of the conventional cell, and run from Γ up to the wave that doubles the primitive cell. A point with * is interpolated, which is least sure for the lowest branches, and can make a real mode imaginary. At ζ = 0 the longitudinal modes have their shift for that direction.", "Wavevectors q are in the reciprocal axes of the conventional cell."], "caution": "The crystal's structure or ground state is in some doubt; see the notes after the results.", "values": {"has_imaginary_modes": false, "highest_frequency_cm-1": 269, "optical_frequencies_at_gamma_cm-1": [43, 73, 73, 99, 99, 99, 133, 144, 144, 149, 149, 155, 155, 257, 269], "frequencies_at_zone_boundary_cm-1": {"q = (1/2, 1/2, 0)": [52, 57, 64, 65, 78, 87, 97, 103, 124, 124, 128, 135, 142, 150, 151, 160, 261, 262], "q = (1/2, 0, 1/2)": [60, 60, 74, 74, 87, 87, 108, 108, 121, 121, 130, 130, 139, 139, 155, 155, 263, 263], "q = (0, 0, 1)": [72, 72, 91, 96, 96, 99, 105, 107, 107, 113, 123, 123, 135, 135, 150, 175, 258, 268]}, "dispersion_cm-1": {"(ζ, 0, 0)": {"ζ = 0": [0, 0, 0, 43, 73, 73, 99, 99, 101, 133, 144, 149, 149, 155, 155, 175, 257, 269], "ζ = 1/4*": [30, 41, 50, 61, 72, 76, 95, 97, 105, 130, 142, 144, 145, 147, 159, 173, 259, 267], "ζ = 1/2": [60, 69, 77, 78, 81, 90, 91, 100, 115, 120, 125, 134, 141, 143, 156, 164, 263, 263], "ζ = 3/4*": [69, 74, 84, 89, 89, 100, 100, 108, 119, 122, 123, 127, 131, 133, 149, 167, 259, 267], "ζ = 1": [72, 72, 91, 96, 96, 99, 105, 107, 107, 113, 123, 123, 135, 135, 150, 175, 258, 268]}, "(ζ, ζ, 0)": {"ζ = 0": [0, 0, 0, 43, 73, 73, 99, 99, 101, 133, 144, 149, 149, 155, 155, 175, 257, 269], "ζ = 1/8*": [16, 21, 44, 52, 71, 76, 96, 99, 102, 131, 139, 147, 149, 154, 159, 173, 258, 268], "ζ = 1/4": [30, 43, 67, 70, 79, 83, 91, 93, 105, 129, 129, 139, 147, 152, 164, 167, 260, 266], "ζ = 3/8*": [42, 63, 65, 67, 73, 92, 98, 99, 114, 123, 130, 132, 144, 150, 158, 163, 261, 263], "ζ = 1/2": [52, 57, 64, 65, 78, 87, 97, 103, 124, 124, 128, 135, 142, 150, 151, 160, 261, 262]}, "(0, 0, ζ)": {"ζ = 0": [0, 0, 0, 43, 73, 73, 99, 99, 99, 144, 144, 149, 149, 155, 155, 183, 257, 269], "ζ = 1/4*": [24, 24, 41, 51, 76, 76, 98, 101, 101, 141, 141, 149, 149, 150, 154, 182, 257, 269], "ζ = 1/2": [47, 47, 68, 77, 81, 81, 96, 106, 106, 132, 132, 137, 146, 146, 153, 180, 258, 268], "ζ = 3/4*": [66, 66, 85, 88, 88, 93, 103, 114, 114, 120, 121, 121, 140, 140, 151, 177, 258, 268], "ζ = 1": [72, 72, 91, 96, 96, 99, 105, 107, 107, 113, 123, 123, 135, 135, 150, 175, 258, 268]}}, "density_of_states": {"bin_width_cm-1": 20, "percent_of_modes": [0, 1, 6, 16, 15, 12, 18, 17, 4, 0, 0, 0, 2, 9]}, "mean_frequency_cm-1": 125, "mean_frequency_by_element_cm-1": {"Sr": 115, "Se": 131}, "debye_temperature_of_the_mean_frequency_K": 241, "widest_gap_cm-1": 74, "branch_groups": [{"branches": 16, "range_cm-1": [0, 183], "kinetic_energy_percent": {"Se": 63, "Sr": 37}}, {"branches": 2, "range_cm-1": [257, 269], "kinetic_energy_percent": {"Se": 100}}], "zero_point_energy_meV_per_atom": 23.3, "vibrational_free_energy_meV_per_atom": {"50 K": 22, "100 K": 17, "200 K": -8, "298 K": -45, "600 K": -201, "1000 K": -468}, "vibrational_entropy_J_per_K_mol_atoms": {"50 K": 5.7, "100 K": 16.2, "200 K": 31.0, "298 K": 40.4, "600 K": 57.5, "1000 K": 70.2}, "isochoric_heat_capacity_J_per_K_mol_atoms": {"50 K": 10.9, "100 K": 18.9, "200 K": 23.1, "298 K": 24.1, "600 K": 24.7, "1000 K": 24.9}, "isochoric_specific_heat_at_298_K_J_per_g_K": 0.294, "mean_on_site_force_constant_N_per_m": {"Sr": 74, "Se": 100}, "rms_displacement_along_one_axis_at_298_K_Å": {"Sr": 0.102, "Se": 0.105}, "rms_displacement_along_one_axis_at_0_K_Å": {"Sr": 0.044, "Se": 0.046}, "rms_displacement_by_axis_at_298_K_Å": {"Sr": {"c": 0.095, "perpendicular to c": 0.105}, "Se": {"c": 0.108, "perpendicular to c": 0.104}}}, "structure": {"cell": {"a": 6.425, "c": 7.945}, "sites": [["Sr", "4a", 0, 0, 0.25], ["Se", "8h", 0.1321, 0.6321, 0]], "relaxed_in": "r²SCAN+rVV10", "starting_structure": "a calculated one from the Alexandria database"}, "ground_state": {"method": "r²SCAN+rVV10", "program": "dft", "energy_above_hull_meV_per_atom": 6, "magnetic_order": "none"}, "notes_on_the_results": {"notes": ["The optical frequencies at Γ are without the shift of the longitudinal modes, which takes none above the highest.", "The zone's boundary is listed only where a wave doubles the cell. The softest mode there has 62% of its kinetic energy on Sr and 38% on Se, and moves the atoms mostly perpendicular to c. Sr moves furthest.", "The remaining notes are on the crystal's structure and ground state.", "Learned potentials relaxed some other structures of this formula and put them higher, and DFT didn't calculate them, so one may still be lower.", "At its size, the gap in r²SCAN+rVV10 is typically 20 to 40% too narrow, by our tests, and can be under half the real one."]}, "run_times": {"this_property": ["r²SCAN+rVV10 single point, 5 runs (6 atoms, 128 k-points): 7 to 31 s each on 4 vCPUs, summing to 2.2 min.", "r²SCAN+rVV10 single point, 28 runs: from 9 s (12 atoms, 64 k-points) to 32 s (24 atoms, 32 k-points) on 16 vCPUs (AMD EPYC), summing to 9.0 min.", "r²SCAN DFPT permittivity and Born charges with their ground state (6 atoms, 5×5×5 k-mesh, further k-points of its own for the field's response): 46 s on 4 vCPUs (Intel Xeon).", "phonopy, phonon spectrum and thermal properties from given force constants (6 atoms): 1 s on 4 vCPUs (AMD EPYC).", "phonopy, phonon density of states from given force constants (6 atoms): 1 s on 4 vCPUs (AMD EPYC).", "phonopy, phonon dispersion from given force constants (6 atoms): 2 s on 4 vCPUs (AMD EPYC).", "Together these used 2.6 vCPU-hours."]}}